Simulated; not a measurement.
{"formula": "W2MoTe4Se2", "space_group": "P3m1", "property": "refractive index and optical absorption", "method": {"name": "r²SCAN+rVV10 by independent particles, moved to HSE06's gap, without excitons, local fields, phonons or spin–orbit coupling", "program": "dft", "known_error": "In our test on PbTe, whose gap spin–orbit coupling nearly closes, this method falsely made it a solar cell of 28% efficiency."}, "notes": ["Local fields would lower the index and the absorption most for light polarised perpendicular to its layers. In our tests on four layered semiconductors, that index less the one within the layers was 0.2 to 0.6 too high, so a large birefringence may be half the real one, and a small one many times too small or of the wrong sign. If p, d or f levels of W and Te form a band edge, spin–orbit coupling mixes them, which can brighten a weak or forbidden transition, though not one that parity forbids, and can shrink the spread between polarisations.", "The remaining notes are on the crystal's structure and ground state.", "The ground state's two gaps alone don't show whether spin–orbit coupling has inverted the bands.", "With spin–orbit coupling a gap in r²SCAN+rVV10 is usually too narrow, unless the bands are inverted, so it needn't be nearer the real one than the gap without."], "caution": "Some of these results are doubtful; see the notes after them.", "values": {"refractive_index_at_long_wavelengths": 3.7, "electronic_permittivity": 13.7, "refractive_index_at_589_nm": 4.41, "refractive_index_at_589_nm_by_polarisation": {"across c": 4.81, "along c": 3.6}, "birefringence_at_long_wavelengths": 0.804, "birefringence_at_589_nm": 1.205, "abbe_number": null, "onset_of_direct_absorption_at_1_per_μm_eV": 1.45, "onset_above_band_gap_eV": 0.71, "onset_of_direct_absorption_at_10_per_μm_eV": 1.74, "direct_absorption_at_589_nm_per_μm": 29, "efficiency_of_an_ideal_solar_cell_0.5_μm_thick_by_direct_absorption_percent": 13.0}, "structure": {"cell": {"a": 3.451, "c": 21.481}, "sites": [["W", "1a", 0, 0, 0], ["W", "1b", "1/3", "2/3", 0.3173], ["Mo", "1a", 0, 0, 0.652], ["Te", "1a", 0, 0, 0.2319], ["Te", "1a", 0, 0, 0.4027], ["Te", "1b", "1/3", "2/3", 0.5668], ["Te", "1b", "1/3", "2/3", 0.7371], ["Se", "1b", "1/3", "2/3", 0.0752], ["Se", "1b", "1/3", "2/3", 0.9248]], "relaxed_in": "r²SCAN+rVV10", "starting_structure": "a calculated one from the Alexandria database"}, "ground_state": {"method": "r²SCAN+rVV10", "program": "dft", "energy_above_hull_meV_per_atom": 51, "magnetic_order": "none"}, "notes_on_the_results": {"notes": ["Spin–orbit coupling takes much of HSE06's gap, so this spectrum, which lacks it, may be far from the real one.", "Every transition is moved up by 0.25 eV, which makes the least direct gap 0.74 eV, as in HSE06. That is also its band gap.", "The transition across r²SCAN+rVV10's least direct gap, at H, is weak: its Kane energy 2|p|²/m is 0.01 eV, as a mean over polarisations (0.02 across c and 0.00 along c). The first transition at that point whose mean Kane energy is 1 eV or more lies 0.73 eV higher.", "Direct absorption that is under 1 per μm, but can still matter in a thick piece, begins at the least direct gap of 0.74 eV.", "Some polarisation reaches 1 per μm at 1.45 eV, and at 1.77 eV all of them do, a spread of 0.32 eV. By axis, it is first reached at 1.45 eV across c and 1.77 eV along c.", "Up to 8 eV, the mean ε₂, smoothed by 0.1 eV, has peaks of 11 at 2.1 eV, 14 at 2.9 eV and 15 at 4.4 eV.", "Light of 589 nm lies above the direct gap, so the index there is the real part of a complex one, which we haven't tested and which can change fast with the wavelength. The mean index doesn't rise from 656 nm to 486, where it is 4.60 and 3.97, so it has no Abbe number.", "Sunlight (AM1.5G) offers 58.3 mA/cm² above the band gap of 0.74 eV, of which a film 500 nm thick on a mirror, with no reflection at its front, absorbs 31.8. With only the radiative loss of a perfect absorber with that gap, a film's efficiency would be 13.0%.", "Spin–orbit coupling, which is left out, narrows the least direct gap by 0.33 eV, and may move the onsets by as much. A solar cell's efficiency could be far from this one.", "The onsets share the error of HSE06's gap. In our tests on 27 semiconductors to which it gave under 1 eV, HSE06 missed the measured gap by 0.2 eV on average.", "The remaining notes are on the crystal's structure and ground state.", "In r²SCAN+rVV10, a gap as narrow as this crystal's is often half the real one, or less."]}, "run_times": {"this_property": ["HSE06 single point with band energies (9 atoms, 144 k-points, bands at 4 k-points): 88 s on 16 vCPUs (AMD EPYC).", "HSE06 single point (9 atoms, 144 k-points): 48 s on 16 vCPUs (AMD EPYC).", "r²SCAN+rVV10 single point with independent-particle optics (9 atoms, 200 k-points, 125 bands, k·p interpolation between the k-points): 62 s on 4 vCPUs (AMD EPYC).", "r²SCAN+rVV10 single point with independent-particle optics (9 atoms, 200 k-points, 1 k-point for the optics, 27 empty bands): 38 s on 4 vCPUs (AMD EPYC).", "Together these used 43 vCPU-minutes."]}}